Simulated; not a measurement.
{"formula": "VCrPt3", "space_group": "C2/c", "property": "relaxed structure and formation energy", "method": {"name": "r²SCAN", "program": "our DFT code", "known_error": "On magnetic metals in our tests, it missed measured formation enthalpies by 0.08 eV per atom and volumes by 2% on average. Its competing phases and elements may have used any of our builds. Put on one zero, their energies agreed within 0.13 meV per atom in nine of ten, but about one magnetic run in fifty ended in another state."}, "notes": ["A learned potential took the relaxation's first steps, and DFT finished it. No distortion of lower symmetry was looked for, except any that an order of spins or orbitals brings, so the crystal may be unstable against one.", "The values with spin–orbit coupling rest on a further run, with no atom moved and the spins started along c. All the others leave it out. In our tests on six compounds, our DFT code and VASP differed by 0.01 eV per atom on average in the coupling's effect on the formation energy.", "The hull is built from a list of measured and predicted phases of these elements, in the same method. Most of those were relaxed by a learned potential and then loosely by DFT, which in a few left the potential's cell as it was.", "In our tests the cohesive energies of 22 transition metals missed by 0.4 eV per atom on average, and a compound carries its elements' errors in proportion.", "The states at the Fermi level are averaged over about 0.1 eV.", "A label such as Pt1 counts that element's sites, in the structure's order.", "The formation energy is relative to bcc V, antiferromagnetic bcc Cr and fcc Pt.", "Our list of phases has no other structure of this formula, so none was compared.", "r²SCAN puts the magnetic metals Cr, Fe and Co too low in energy beside many of their compounds, so one that has been made can seem unstable, most of all where that element is among its competing phases. In our tests, the formation energies of CoSb, Co₂P, Zr₂Co, HfCo₂, FeGe, FeSi and Cr₃Si lay about 0.1 to 0.2 eV per atom above measured ones, but those of Pt's alloys with Cr or Fe (CrPt₃, FePt, FePt₃ and Fe₃Pt) lay about as far below.", "r²SCAN can give a metal moments that are too large, or that the real one lacks, and can choose the wrong order."], "caution": "Some of these results are doubtful; see the notes after them.", "structure": {"cell": {"a": 4.708, "b": 13.919, "c": 4.698, "beta": 108.73}, "sites": [["V", "4e", 0, 0.1454, 0.25], ["Cr", "4e", 0, 0.3518, 0.25], ["Pt", "4e", 0, 0.5549, 0.25], ["Pt", "4e", 0, 0.7494, 0.25], ["Pt", "4e", 0, 0.9455, 0.25]], "relaxed_in": "r²SCAN", "before_relaxation": {"source": "a calculated one from the Alexandria database", "space_group": "C2/c", "cell": {"a": 4.702, "b": 13.959, "c": 4.702, "beta": 108.95}, "sites": [["V", "4e", 0, 0.146, 0.25], ["Cr", "4e", 0, 0.3513, 0.25], ["Pt", "4e", 0, 0.5555, 0.25], ["Pt", "4e", 0, 0.749, 0.25], ["Pt", "4e", 0, 0.9445, 0.25]]}}, "values": {"formation_energy_eV_per_atom": -0.5, "energy_above_hull_meV_per_atom": 60, "cohesive_energy_eV_per_atom": 5.54, "band_gap_eV": 0.0, "states_at_fermi_level_per_eV_per_atom": 0.72, "unenhanced_sommerfeld_coefficient_mJ_per_K2_per_mol_of_atoms": 1.7, "density_g_per_cm3": 15.68, "volume_Å3_per_atom": 14.58, "magnetic_order": "antiferromagnetic", "kind_of_order_is_decided_in_this_method": true, "net_moment_μB_per_formula_unit": 0.0, "formation_energy_with_spin_orbit_eV_per_atom": -0.486, "band_gap_with_spin_orbit_eV": 0.0, "states_at_fermi_level_with_spin_orbit_per_eV_per_atom": 0.73, "dimensions_of_bonding": 3, "is_polar": false, "nearest_neighbours_Å": {"V–Pt": 2.67, "Cr–Pt": 2.68, "Pt–Pt": 2.71}, "neighbours": {"V": "9 Pt at 2.67 to 2.78 Å and 3 Cr (2 at 2.74 and 1 at 2.87 Å) [cuboctahedron]", "Cr": "9 Pt at 2.68 to 2.83 Å and 3 V (2 at 2.74 and 1 at 2.87 Å) [cuboctahedron]", "Pt1": "2 V at 2.67 Å, 3 Cr (2 at 2.68 and 1 at 2.83 Å) and 7 Pt (1 at 2.71, 2 at 2.74 and 4 at 2.80 Å) [cuboctahedron]", "Pt2": "4 Pt (1 at 2.71, 1 at 2.73 and 2 at 2.74 Å), 4 Cr (2 at 2.74 and 2 at 2.75 Å) and 4 V (2 at 2.76 and 2 at 2.77 Å) [cuboctahedron]", "Pt3": "3 V (2 at 2.67 and 1 at 2.78 Å), 2 Cr at 2.69 Å and 7 Pt (1 at 2.73, 2 at 2.74 and 4 at 2.80 Å) [cuboctahedron]"}, "shortest_distances_of_other_pairs_Å": {"Cr–Cr": 3.94, "V–V": 4.0}, "lowest_mixture_of_other_formulas": [{"formula": "VPt2", "space_group": "Immm", "share_of_atoms": 0.6, "formation_energy_eV_per_atom": -0.615, "structure_is_from": "the Materials Project"}, {"formula": "CrPt", "space_group": "P4/mmm", "share_of_atoms": 0.4, "formation_energy_eV_per_atom": -0.477, "structure_is_from": "the Materials Project"}], "energy_above_that_mixture_meV_per_atom": 60}, "notes_on_the_results": {"notes": ["In its magnetic order, a distortion shifts atoms by up to 0.01 Å, which is averaged out in the structure that is given."]}, "run_times": {"relaxation_and_ground_state": ["The learned potential PET-OMat, first guess at the structure, which DFT may not use (10 atoms): 8 s on 4 vCPUs (AMD EPYC).", "Our DFT code, r²SCAN single point, 2 runs (10 atoms): 17 s (60 k-points, spin-polarised) and 30 s (240 k-points, light settings) on 4 vCPUs (Intel Xeon).", "Our DFT code, r²SCAN single point, 27 runs (spin-polarised): from 6 s (10 atoms, 240 k-points, light settings) to 2.0 min (20 atoms, 315 k-points) on 16 vCPUs, summing to 20 min.", "Our DFT code, r²SCAN relaxation (10 atoms, 280 k-points, spin-polarised, 6 steps): 3.3 min on 16 vCPUs (Intel Xeon).", "Our DFT code, r²SCAN relaxation, 3 runs (20 atoms, spin-polarised): from 50 s (140 k-points, 6 steps) to 2.3 min (315 k-points, 4 steps) on 16 vCPUs, summing to 5.0 min.", "Our DFT code, r²SCAN single point with band energies, 2 runs (20 atoms, 315 k-points, spin-polarised): 1.7 min (bands at 214 k-points) and 2.7 min (bands at 213 k-points) on 16 vCPUs.", "Our DFT code, r²SCAN single point with density of states (20 atoms, 72 k-points, 576-point k-mesh for the density of states, spin-polarised): 37 s on 16 vCPUs (AMD EPYC).", "Our DFT code, r²SCAN+SOC single point with density of states (20 atoms, 72 k-points, 576-point k-mesh for the density of states): 8.3 min on 16 vCPUs (Intel Xeon).", "Together these used 11 vCPU-hours."]}}